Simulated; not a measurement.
{"formula": "Ba2MnO4", "space_group": "Pnma", "property": "relaxed structure and formation energy", "method": {"name": "r²SCAN+U (U = 1.7 eV on Mn)", "program": "dft", "known_error": "On oxides and halides with a U in our tests, it missed measured formation enthalpies by 0.03 eV per atom and volumes by 1% on average. Its competing phases and elements may have used any of our builds. Put on one zero, their energies agreed within 0.13 meV per atom in nine of ten, but about one magnetic run in fifty ended in another state."}, "notes": ["A learned potential took the relaxation's first steps, and DFT finished it. No distortion of lower symmetry was looked for, except any that an order of spins or orbitals brings, so the crystal may be unstable against one.", "The hull is built from a list of measured and predicted phases of these elements, in the same method. Most of those were relaxed by a learned potential and then loosely by DFT, which in a few left the potential's cell as it was.", "The energies of the metals with a U, and of O₂, F₂ and Cl₂, each have a shift that is fitted to measured formation enthalpies.", "A label such as Ba1 counts that element's sites, in the structure's order.", "The formation energy is relative to bcc Ba, Mn's fitted energy and O₂'s fitted energy.", "In our tests on oxides, the gap in r²SCAN with a U missed measured ones by 0.5 eV on average, and was about as often too wide as too narrow.", "r²SCAN+U can choose the wrong magnetic order, or give one to a crystal that really has none."], "caution": "Some of these results are doubtful; see the notes after them.", "values": {"formation_energy_eV_per_atom": -2.562, "energy_above_hull_meV_per_atom": 89, "band_gap_eV": 1.08, "gap_is_direct": true, "least_direct_gap_eV": 1.08, "density_g_per_cm3": 5.61, "volume_Å3_per_atom": 16.64, "magnetic_order": "antiferromagnetic", "kind_of_order_is_decided_in_this_method": true, "net_moment_μB_per_formula_unit": 0.0, "dimensions_of_bonding": 3, "is_polar": false, "nearest_neighbours_Å": {"Mn–O": 1.74, "Ba–O": 2.63}, "neighbours": {"Ba1": "9 O at 2.70 to 3.21 Å", "Ba2": "11 O (8 at 2.63 to 3.07 and 3 at 3.45 to 3.47 Å) and 1 Mn at 3.30 Å", "Mn": "4 O (2 at 1.74, 1 at 1.79 and 1 at 1.83 Å) [MnO₄ tetrahedron, angles 100 to 129°]", "O1": "1 Mn at 1.83 Å and 5 Ba at 2.70 to 2.97 Å", "O2": "1 Mn at 1.79 Å and 5 Ba (1 at 2.63 and 4 at 3.04 to 3.47 Å)", "O3": "1 Mn at 1.74 Å and 5 Ba (4 at 2.71 to 3.07 and 1 at 3.45 Å)"}, "shortest_distances_of_other_pairs_Å": {"Ba–Ba": 3.85}, "lowest_mixture_of_other_formulas": [{"formula": "Ba4Mn3O10", "space_group": "Cmce", "share_of_atoms": 0.809, "formation_energy_eV_per_atom": -2.608, "structure_is_from": "the Materials Project"}, {"formula": "BaO", "space_group": "Fm-3m", "share_of_atoms": 0.191, "formation_energy_eV_per_atom": -2.833, "structure_is_from": "the Materials Project"}], "energy_above_that_mixture_meV_per_atom": 89}, "structure": {"cell": {"a": 7.671, "b": 5.786, "c": 10.495}, "sites": [["Ba", "4c", -0.0003, 0.25, 0.1977], ["Ba", "4c", 0.1417, 0.25, 0.5826], ["Mn", "4c", 0.2119, 0.25, 0.9246], ["O", "4c", 0.3243, 0.25, 0.0789], ["O", "4c", 0.4831, 0.25, 0.6082], ["O", "8d", 0.2014, 0.5, 0.3582]], "relaxed_in": "r²SCAN+U (U = 1.7 eV on Mn)", "before_relaxation": {"source": "a guess, made by putting other elements into another crystal's structure, and relaxing or resizing it with learned potentials", "space_group": "Pnma", "cell": {"a": 7.627, "b": 5.82, "c": 10.448}, "sites": [["Ba", "4c", 0.0054, 0.25, 0.1989], ["Ba", "4c", 0.1376, 0.25, 0.5856], ["Mn", "4c", 0.2059, 0.25, 0.9273], ["O", "4c", 0.33, 0.25, 0.0788], ["O", "4c", 0.4792, 0.25, 0.6133], ["O", "8d", 0.2078, 0.5007, 0.3612]]}}, "notes_on_the_results": {"notes": ["Through its 9 O, Ba1 shares faces with 8 Ba, edges with 2 Ba and 3 Mn, and corners with 6 Ba and 3 Mn. Through its 11 O, Ba2 shares faces with 10 Ba and 2 Mn, edges with 2 Mn, and corners with 10 Ba and 1 Mn. Through its 4 O, Mn shares faces with 2 Ba, edges with 5 Ba, and corners with 4 Ba.", "Another structure of this formula, one from the Materials Project in space group I4/mmm, lies 62 meV per atom below the crystal. That structure has a formation energy of −2.624 eV per atom and 14.7 Å³ per atom, and is listed with 7 atoms in its primitive cell. On its own mesh of k-points, that structure's gap is 0.7 eV in r²SCAN+U (a full calculation may find another magnetic order, and a gap that differs by about 1 eV).", "The relaxed crystal is itself among the listed phases, one built by analogy with a form of Ba₂CrO₄.", "Occupations of the d shells' natural orbitals, out of 1 for each spin, with U = 1.7 eV on Mn: Mn, majority 0.99 × 2, 0.98, 0.48, 0.47 and minority 0.32, 0.31, 0.24, 0.19, 0.17.", "The electrons with a U may settle in several states, and this is the lowest that a search found in this cell.", "The band gap is direct, at the zone-boundary point k = (0, 0.5, 0.5). Here k is in the reciprocal axes of the conventional cell."]}, "run_times": {"relaxation_and_ground_state": ["The learned potential PET-OMat, first guess at the structure, which DFT may not use (28 atoms): 8 s on 4 vCPUs (AMD EPYC).", "r²SCAN+U single point, 5 runs (28 atoms): from 24 s (54 k-points, light settings) to 29 s (24 k-points, spin-polarised) on 4 vCPUs (Intel Xeon), summing to 2.2 min.", "r²SCAN+U single point, 16 runs (spin-polarised): from 15 s (56 atoms, 24 k-points, light settings) to 2.1 min (28 atoms, 90 k-points) on 16 vCPUs, summing to 10 min.", "r²SCAN+U search for the lowest filling of the orbitals, 2 runs (28 atoms, 8 k-points, spin-polarised, light settings): 29 to 50 s each on 4 vCPUs (Intel Xeon).", "r²SCAN+U relaxation (28 atoms, 54 k-points, spin-polarised, 6 steps): 60 s on 16 vCPUs (Intel Xeon).", "r²SCAN+U single point with band energies, 3 runs (28 atoms, 90 k-points, spin-polarised): from 47 s (bands at 59 k-points) to 2.2 min (bands at 7 k-points) on 16 vCPUs, summing to 4.5 min.", "Together these used 4.4 vCPU-hours."]}}